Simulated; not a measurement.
{"film": "amorphous In–Ga–Zn oxide (In:Ga:Zn = 1:4:1)", "defect": "one added H", "series": "Added H atoms in amorphous In–Ga–Zn oxide (In:Ga:Zn = 1:4:1), from site to site", "method": "Plane-wave PAW DFT in our DFT code, at the one k-point (¼, ¼, ¼) and at the film's own fixed lattice. r²SCAN found the structures, with the middle of a smooth cutoff at 330 eV in the searches and then at 540 eV. HSE06, DD-PBE0 and HISS are single points at those structures, at 510 eV. DD-PBE0 has 1/ε∞ = 0.294 of exact exchange, by the film's calculated ε∞, and HISS is a double range-separated hybrid. An even number of electrons was relaxed without spin, and then tested for a lower magnetic state in r²SCAN, but in the hybrids only at saddles with a narrow gap. \"HSE06, relaxed\" is no single point, but has each structure converged again in HSE06. At each charge DFT relaxed starting structures about the site, and for a full shell that stayed there a learned potential proposed more. The lowest form at the site was taken, which needn't be the lowest in the cell. Where hops were searched, it then settled, step by step, into any lower minimum that it reaches with its electrons kept, either over less than 0.2 eV or, if that minimum is no hop away, by a way no higher than its lowest hop. Values are for the settled form unless they say otherwise. H was searched throughout one sphere, of radius 3.5 Å about an O, so its forms lie at different places. At +1 it's a hydroxyl. At −1 it was searched as H⁻ on metal, and separately as a hydroxyl beside two electrons that metals trap within 4.2 Å of the H, and a level takes the lower of those in each method unless it says otherwise. That second search mostly began by drawing two metals together as the O between them made way. It had no learned potential, hops or settling, so how fast its form arises is unknown, and charge 0 wasn't started from it. A formation energy has the Fermi level at the conduction edge, counts O from ½O₂ and H from ½H₂ at rest, and has Kumagai and Oba's correction for a charge's images. A level (q/q′) is the Fermi level at which those charges tie. Levels are counted from the same method's conduction edge in the perfect cell, with its atoms at rest, so a negative one is in the gap and a positive one in the band. That edge is at Γ, from a 2×2×2 mesh. Electrons that spread over more than a quarter of the atoms are the band's, and give no value. Atoms' shares and charges, lengths and harmonic wavenumbers are r²SCAN's. A free energy adds the ideal gas and three modes for each atom that comes or goes, and no other change in the film's vibrations or edges. To see whether the glass itself had relaxed, each full shell's form was undone, with any missing O put back in the best of up to 25 holes. A form one hop away wasn't, and may include such a gain. It's the end of one of the lowest few hops, and others may end lower. In, Ga and Zn count as bonded to O within 2.65, 2.35 and 2.5 Å, and to H within 2.45, 2.2 and 2.25. A bond to O is broken or made if it passes that by 0.15 Å on both sides. Coordinates are in Å from the O, the vacant site, the H or the middle of two H.", "film's_making": "The film is modelled by 8 cubic, periodic and stoichiometric cells of 174 atoms, with no surface and no hydrogen of their own. A learned potential cooled each from a melt, at 10 K/ps from 1,900 to 700 K, at no pressure. r²SCAN relaxed the cells to zero pressure, though a cube keeps a shear stress of about 1 GPa, and aged them: it put a vacancy (neutral, and +2) or a proton at each O, or a hydride beside each metal atom, relaxed, undid that and relaxed again, and kept any form that was over 0.04 eV lower with no O–O or metal–metal bond. A wider search can still find lower ones. A sputtered or ALD film isn't made so, and its structure may differ.", "known_errors": "At 34 sites r²SCAN's search was repeated with twice the effort and another seed. Of their 60 forms, 49 kept their energy within 0.05 eV. Seven came out lower, by up to 0.4 eV (about 30% of r²SCAN's gap), and four higher, by up to 0.75. Forms in five compositions were relaxed again in cells eight times as large, in r²SCAN at the lower cutoff and with no new search. Some bare vacancies then gave their electrons to the band, and fell by 0.4 to 1.5 eV (30% of r²SCAN's gap or more), so the small cell can hold forms that a film wouldn't. They were all three neutral ones whose filled level lay within 0.3 eV of the conduction edge, three of 13 from there to 0.7, and seven of nine at +1 within 0.6, but none of 13 deeper forms. With electrons kept at the defect, 39 levels moved by 0.05 eV (root mean square; 4% of that gap), and 81 formation energies by 0.06, but 20 others, in which more than five atoms move over 0.5 Å, by 0.18 (15%). At the same structures, 16 r²SCAN levels differed in VASP by 0.04 eV, and 40 formation energies by 0.07 (root mean squares; 3 and 5% of the gap). From each method's conduction edge, 29 levels lay on average 0.57 eV higher in r²SCAN than in the RPA with G₀W₀'s edge, and 0.40 higher in HSE06 (19 and 14% of G₀W₀'s gap). DD-PBE0's and HISS's differed from the RPA's by 2 and 5% of it (root mean squares), though their gaps are 17% wider. Those tests were made before the hydroxyl was searched at −1. With about twice the starts its energy stayed within 0.05 eV at 17 of 24 sites, fell at six, by up to 0.3 eV (about 25% of r²SCAN's gap), and rose at one, by 0.4. A site then also starts from the whole cell's other minima, which lowered about one in eight, by a median of 0.3 eV and up to 1.2. Others may be missed by as much. In cells eight times as large, 20 forms with two electrons trapped beside one H were relaxed again too. Five of the nine whose filled level lay over r²SCAN's conduction edge or within 0.3 eV of it gave them to the band, but none of 11 deeper ones. With their electrons kept, their levels moved by 0.05 eV (root mean square; 3% of r²SCAN's gap). With the hydroxyl, 13 r²SCAN levels differed in VASP by 0.02 eV (2% of the gap), and 11 lay on average 0.57 eV over the RPA's, HSE06's 0.36 over, DD-PBE0's 0.04 under and HISS's 0.06 over (19, 12, 1 and 2% of G₀W₀'s gap). The correction for images puts its whole charge at the H, which by a model of two point charges lowers its level by about 0.02 eV.", "lab_check": "We found no measured thermodynamic level or formation energy of this defect in an amorphous film, so those and their trends with composition are unchecked. r²SCAN and HSE06 make H a shallow donor in crystalline ZnO, In₂O₃ and β-Ga₂O₃, as H or muonium is observed to be, while DD-PBE0 and HISS put its (+1/−1) level 0.3 eV under β-Ga₂O₃'s conduction edge. In dense amorphous InGaZnO₄ each method makes the lowest H⁺ stabler than the lowest H⁻ up to the conduction edge, in all eight cells, and in HSE06 no neutral atom was stable at any of 58 sites, as measured carriers and muons imply. A hydroxyl beside two trapped electrons, which was searched after that check, is stabler than the cell's lowest H⁺ at the edge in one of them in DD-PBE0 and HISS, and in none in r²SCAN or HSE06. With no bar set, H⁻'s filled level there (at the 50 or so sites where it stood out from the valence band) was on average 27% shallower in HSE06 than a measured state that grows with H but may be OH's, and 3 to 6% deeper in HISS and DD-PBE0. Five of hydrogen's harmonic wavenumbers in crystalline ZnO and In₂O₃ were 5.3% from measured ones in r²SCAN (root mean square, with the stretches' anharmonicity taken out), which just misses our bar of 5%. HSE06's gap of amorphous InGaZnO₄ is 21% under measured ones, and DD-PBE0's and HISS's are 8 to 9% over.", "cell": {"atoms": "In12 Ga48 Zn12 O102", "side_Å": 12.89, "film's_density_g/cm³": 5.53}, "site": "cell 7, site 89, an O that was chosen at random, apart from its cell's others", "cell's_gap_eV": {"r²SCAN": 1.79, "HSE06": 2.99, "DD-PBE0": 4.14, "HISS": 3.94, "HSE06, relaxed": 3.04}, "calculated_static_permittivity_in_the_correction": 11.9, "charges": [{"charge": "+1", "starting_structures": "54, of which 13 went to another place or bonding", "hydrogen_is": "a hydroxyl", "hydrogen": [{"nearest_O_Å": 0.997, "next_O_Å": 1.74, "between_those_O_Å": 2.71, "nearest_O's_metals": "Ga at 1.97 Å (5 O), In at 2.15 Å (6 O), Zn at 2.21 Å (5 O)", "Bader_charge_e": 0.63}], "from_the_chosen_site_Å": 2.96, "film's_change": {"furthest_move": "Zn by 1.60 Å", "move_over_0.5_Å": "1 Zn and 2 O", "bonds_broken": "2 In–O and 2 Zn–O", "bonds_made": "2 Zn–O"}, "atoms_within_3.5_Å_xyz": "H 0.00 0.00 0.00; O -0.75 -0.64 0.11; O 1.04 1.29 -0.52; O 1.94 -1.19 -0.82; Zn -2.08 0.66 1.30; Ga -0.56 -1.89 1.62; In -0.69 -2.03 -1.53; Ga -0.47 2.49 -1.26; O -1.82 2.17 -0.03; O 1.21 -1.34 2.19; Ga 1.89 0.47 -2.07; Zn 2.67 -0.71 0.89; O 0.67 1.78 2.32; O -1.19 -0.51 2.77; Ga 1.77 2.68 0.49; O 0.10 1.68 -2.82; O -0.23 -3.30 0.33; O -1.86 -0.65 -2.69; Ga 0.65 0.14 3.29; O 0.79 -0.79 -3.24", "H's_wavenumbers_cm⁻¹": [3112, 1127, 937], "formation_energy_eV": {"r²SCAN": -0.47, "HSE06": -0.26, "DD-PBE0": 0.22, "HISS": 0.09, "HSE06, relaxed": -0.26}, "of_which_the_images'_correction_in_r²SCAN_eV": 0.1, "to_add_for_a_free_energy_eV": {"for its H, against 0.05 bar of H₂": {"100 °C": 0.44}}}, {"charge": "0", "searched_without": "any start from the hydroxyl beside trapped electrons, which with one electron may be a form too, and the lowest", "starting_structures": "2, of which 2 gave electrons to the conduction band", "no_form": "r²SCAN found none here, and the hybrids weren't tried."}, {"charge": "−1", "searched_as": "H⁻ on metal", "starting_structures": "45, of which 4 went to another place or bonding and 18 gave electrons to the conduction band", "hydrogen_is": "H on metal", "hydrogen": [{"nearest_O_Å": 2.336, "its_metals": "Ga at 1.63 Å (5 O), Ga at 1.65 Å (5 O)", "Bader_charge_e": -0.49}], "from_the_chosen_site_Å": 1.53, "film's_change": {"furthest_move": "O by 1.00 Å", "move_over_0.5_Å": "1 O and 1 Ga", "bonds_broken": "2 Ga–O", "bonds_made": "3 Ga–O"}, "atoms_within_3.5_Å_xyz": "H 0.00 0.00 0.00; Ga -0.29 1.52 -0.51; Ga 0.53 -1.56 -0.02; O 1.19 1.00 -1.75; O -1.39 1.41 1.37; O 2.28 -0.68 0.37; O -1.29 -1.92 -0.70; O -0.26 -1.67 1.75; Ga -0.68 0.01 2.38; O -2.15 0.79 -1.09; O 1.05 2.34 0.68; Ga 2.91 0.42 -1.02; O 1.06 -2.55 -1.62; O 0.92 0.78 2.99; Ga -3.17 0.66 0.46; Ga -1.96 -2.42 1.10; Zn -2.10 -0.60 -2.53; O -2.93 -0.79 1.58; In 2.59 1.24 1.87", "H's_wavenumbers_cm⁻¹": [2090, 969, 746], "highest_filled_Kohn–Sham_level_with_over_8%_on_H,_where_near_or_over_the_valence_edge_eV": {"r²SCAN": -1.6, "HSE06": -2.45, "DD-PBE0": -3.56, "HISS": -3.33, "HSE06, relaxed": -2.46}, "formation_energy_eV": {"r²SCAN": 1.44, "HSE06": 1.26, "DD-PBE0": 0.79, "HISS": 0.92, "HSE06, relaxed": 1.24}, "of_which_the_images'_correction_in_r²SCAN_eV": 0.12, "to_add_for_a_free_energy_eV": {"for its H, against 0.05 bar of H₂": {"100 °C": 0.35}}}, {"charge": "−1", "searched_as": "a hydroxyl beside two trapped electrons", "starting_structures": "93, of which 34 gave electrons to the conduction band, 25 went to another place or bonding and 10 trapped their charge elsewhere in the film, but the structure given came from a search of the whole cell, whose runs are in that one's record", "hydrogen_is": "a hydroxyl", "hydrogen": [{"nearest_O_Å": 1.062, "next_O_Å": 1.41, "between_those_O_Å": 2.44, "nearest_O's_metals": "Ga at 1.85 Å (4 O), Ga at 1.87 Å (5 O)", "Bader_charge_e": 0.65}], "trapped_electrons": {"of_the_highest_filled_level": "Zn with 3 O has 22% (and gains 0.44 e), In with 5 O has 22% (and gains 0.66 e)", "closest_of_those_metals": "Zn–In at 2.61 Å, against 3.57 in the perfect film"}, "from_the_chosen_site_Å": 3.28, "film's_change": {"furthest_move": "O by 1.54 Å", "move_over_0.5_Å": "5 O, 1 Zn, 2 Ga and 1 In", "bonds_broken": "1 In–O, 3 Ga–O and 1 Zn–O", "bonds_made": "4 Ga–O and 2 Zn–O"}, "atoms_within_3.5_Å_xyz": "H 0.00 0.00 0.00; O -0.39 0.13 -0.98; O 0.59 -0.53 1.16; Ga 1.67 -1.62 0.17; Ga -1.09 -1.47 -1.63; Ga -1.54 1.57 -1.13; O 2.54 -0.56 -1.01; O -1.69 0.33 2.25; O 0.60 -2.70 -0.90; Ga -0.57 -1.19 2.61; O -1.03 2.80 0.10; O -2.42 -1.88 -0.46; In 2.09 0.51 2.52; In -3.26 -0.45 1.08; O -3.28 0.96 -0.66; O 0.51 2.08 2.75; Zn 3.42 0.62 0.28; O 1.40 2.78 -1.58", "H's_wavenumbers_cm⁻¹": [1970, 1408, 1122], "trapped_electrons'_Kohn–Sham_level_eV": {"r²SCAN": -0.4, "HSE06": -0.98, "DD-PBE0": -1.95, "HISS": -1.46, "HSE06, relaxed": -1.08}, "formation_energy_eV": {"r²SCAN": 0.77, "HSE06": 0.62, "DD-PBE0": 0.2, "HISS": 0.49, "HSE06, relaxed": 0.58}, "of_which_the_images'_correction_in_r²SCAN_eV": 0.06}], "level_(+1/−1)_from_the_conduction_edge_eV": {"r²SCAN": 0.62, "HSE06": 0.44, "DD-PBE0": -0.01, "HISS": 0.2, "HSE06, relaxed": 0.42}, "that_level_with_each_form_at_−1_eV": {"searched as H⁻ on metal": {"r²SCAN": 0.96, "HSE06": 0.76, "DD-PBE0": 0.28, "HISS": 0.41, "HSE06, relaxed": 0.75}, "searched as a hydroxyl beside two trapped electrons": {"r²SCAN": 0.62, "HSE06": 0.44, "DD-PBE0": -0.01, "HISS": 0.2, "HSE06, relaxed": 0.42}}, "stable_charge_at_the_conduction_edge,_before_any_hop": {"r²SCAN": "+1", "HSE06": "+1", "DD-PBE0": "−1", "HISS": "+1", "HSE06, relaxed": "+1"}, "those_methods_agree_on_it": false, "notes": ["At charge +1, the film doesn't go back once the defect is undone, but in r²SCAN stays 0.38 eV over where it began.", "In the first form at −1, the film doesn't go back once the defect is undone, but in r²SCAN stays 0.43 eV over where it began.", "In the second form at −1, the film doesn't go back once the defect is undone, but in r²SCAN stays 0.95 eV over where it began."], "note_on_the_runs": "A run of rough relaxations has up to four, with the time of all and the steps of the longest.", "run_times": ["rough r²SCAN relaxations of a search, in our DFT code, 28 runs (174 to 175 atoms): 48 to 537 s each on 8 vCPUs (AMD EPYC).", "relaxations with a learned potential, and not DFT, 2 runs (175 atoms): 7 to 9 s each on one shared H100.", "rough r²SCAN relaxations of a search, in our DFT code, 29 runs (174 to 175 atoms): 96 to 3,372 s each on 4 vCPUs (AMD EPYC, Intel Xeon).", "r²SCAN relaxation and single point, in our DFT code, 6 runs (174 to 175 atoms): 160 to 363 s each on 8 vCPUs (AMD EPYC, Intel Xeon).", "single points in HSE06, DD-PBE0, HISS, with the search for lower states, in our DFT code, 2 runs (175 atoms): 870 to 3,332 s each on 16 vCPUs (AMD EPYC, Intel Xeon).", "HSE06 relaxation and single point, in our DFT code, 2 runs (175 atoms): 936 to 1,024 s each on 16 vCPUs (AMD EPYC, Intel Xeon).", "r²SCAN force constants by finite differences, in our DFT code, 3 runs (175 atoms): 177 to 395 s each on 8 vCPUs (AMD EPYC).", "the molecule H₂ in each method, in our DFT code (2 atoms): 68 s on one H200.", "single points in HSE06, DD-PBE0, HISS, with the search for lower states, in our DFT code (175 atoms): 51 s on one H100.", "HSE06 relaxation and single point, in our DFT code (175 atoms): 30 s on one H100.", "rough r²SCAN relaxations of a search, in our DFT code (174 atoms): 8 s on one H200.", "r²SCAN relaxation and single point, in our DFT code (174 atoms): 13 s on one H200.", "single points in HSE06, DD-PBE0, HISS, with the search for lower states, in our DFT code (174 atoms): 37 s on one H200.", "HSE06 relaxation and single point, in our DFT code (174 atoms): 23 s on one H200.", "single points in r²SCAN, HSE06, DD-PBE0, HISS, with the search for lower states, in our DFT code (174 atoms): 114 s on one H200.", "single points in HSE06, with the search for lower states, in our DFT code (174 atoms): 35 s on one H200."]}